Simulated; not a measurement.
{"formula": "RbBaYCl6", "space_group": "P-31c", "property": "spin–orbit splittings at the band edges", "method": {"name": "r²SCAN with spin–orbit coupling", "program": "dft", "known_error": "In our tests on 11 semiconductors with no atom heavier than tellurium, r²SCAN's split-off energies were typically 5% under the measured ones (in Carrier and Wei, arXiv:cond-mat/0403409), while its gaps are usually too narrow, and its spin splittings have had only one test against measurement (Sakano et al., arXiv:1205.3005)."}, "notes": ["The bands, and so the gap, were made self-consistent with spin–orbit coupling, with no atom moved.", "The crystal has an inversion, which with time reversal keeps every level twofold, so no band's spins are split.", "The remaining notes are on the crystal's structure and ground state.", "The gap of a halide in r²SCAN+rVV10 is typically 25 to 35% too narrow, by our tests."], "structure": {"cell": {"a": 7.643, "c": 12.353}, "sites": [["Rb", "2b", 0, 0, 0], ["Ba", "2c", "1/3", "2/3", 0.25], ["Y", "2d", "2/3", "1/3", 0.25], ["Cl", "12i", 0.0415, 0.3883, 0.6293]], "relaxed_in": "r²SCAN+rVV10", "starting_structure": "a calculated one from the Alexandria database"}, "values": {"r²SCAN_gap_without_the_coupling_eV": 5.76, "r²SCAN_gap_with_the_coupling_eV": 5.75, "valence_top_at": "Γ", "conduction_bottom_at": "M", "valence_spin_splitting_meV": 0, "valence_spin_splitting_coefficient_α_eV_Å": 0, "conduction_spin_splitting_meV": 0, "conduction_spin_splitting_coefficient_α_eV_Å": 0}, "ground_state": {"method": "r²SCAN+rVV10", "program": "dft", "energy_above_hull_meV_per_atom": 82, "magnetic_order": "none"}, "notes_on_the_results": {"notes": ["Without the coupling, neither edge is a threefold level that lies clear of the other bands, so no split-off energy is given."]}, "run_times": {"this_property": ["r²SCAN single point, 2 runs (18 atoms): 11 s (18 k-points) and 18 s (75 k-points) on 4 vCPUs (Intel Xeon).", "r²SCAN single point with band energies (18 atoms, 18 k-points, bands at 25 k-points): 11 s on 16 vCPUs (Intel Xeon).", "r²SCAN single point with band energies (18 atoms, 18 k-points, bands at 15 k-points): 23 s on 4 vCPUs (Intel Xeon).", "r²SCAN+SOC single point with band energies (18 atoms, 18 k-points, with a search for the band edges over many further k-points): 12 s on 16 vCPUs (AMD EPYC).", "Together these used 9.6 vCPU-minutes."]}}